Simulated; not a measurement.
{"formula": "GeSi", "crystal": "ordered SiGe", "space_group": "F-43m", "property": "how much a point defect lowers the lattice thermal conductivity", "of": {"defect": "Li on Ge's site", "site": "4a (0, 0, 0)", "charge": -1, "unpaired_electrons": 0, "masses_amu": {"Li": 6.9, "Ge": 72.6}, "1e20_per_cm3_as_percent_of_the_atoms": 0.21}, "method": {"programs": "VASP 6.6.1, with our own scripts for the relaxations and force constants", "steps": ["The defect's spin and starting structure were taken from a separate search of ours in VASP, among several structures.", "The aim was to relax it in r²SCAN in supercells of 64 and 216 sites, and in HSE06 and PBEsol in 64, in a uniform background charge, and to take its force constants from moving the nearby atoms by ±0.02 Å, for its scattering of phonons. The runs have a cutoff of 420 eV and one k-point, away from Γ, but for r²SCAN's relaxation in the small supercell, which has 4 symmetric ones."], "sites_in_the_supercells": {"small": 64, "large": 216}}, "no_result": "Relaxed in r²SCAN, in the small supercell with 4 symmetric k-points, its highest filled level lies only 0.08 eV below the lowest empty one of that spin. Its vibrations would then mix those levels, which force constants don't describe.", "structure": {"host": {"cell_in_Å": {"r²SCAN": {"a": 5.553}, "HSE06": {"a": 5.546}, "PBEsol": {"a": 5.56}}, "sites_in_r²SCAN": [["Ge", "4a", 0.0, 0.0, 0.0], ["Si", "4c", 0.25, 0.25, 0.25]], "starting_structure": "a calculated one from the Materials Project"}}, "notes": ["VASP prints its BRMIX warning once in a charged cell's first, rough run, since that starts from neutral atoms' density. That one is harmless."], "run_times": ["r²SCAN relaxation in VASP (64 atoms): 678 s on 32 vCPUs (Intel Xeon)."]}